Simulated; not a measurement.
{"title": "GeH₃* → GeH₂* + H*, at neighbouring atoms of two dimers in one row (Ge–GeH₃ and Ge–H) on Ge(001)-2×1", "sort": "decomposition of an adsorbed fragment", "process": "epitaxy on Ge from the vapour, or its doping, pretreatment or contamination", "equation": "GeH₃* → GeH₂* + H*", "surface": "Ge(001)-2×1: rows of dimers, eight to a cell. It is clean but for the reacting site. The site is neighbouring atoms of two dimers in one row (Ge and Ge), of which the first bears GeH₃ and the second H. In the equation, * marks a group on the surface.", "series": [{"series": "decomposition of an adsorbed fragment, as the site changes (reaction: GeH₃* → GeH₂* + H*; crystal: Ge; face: (001)-2×1; cover of the other sites: none; other atom's group: H)", "what_changes": "the site", "here": "at neighbouring atoms of two dimers in one row (Ge–GeH₃ and Ge–H)"}, {"series": "decomposition of an adsorbed fragment, as the crystal changes (reaction: GeH₃* → GeH₂* + H*; face: (001)-2×1; cover of the other sites: none; site: neighbouring atoms of two dimers in one row; other atom's group: H)", "what_changes": "the crystal", "here": "Ge, at neighbouring atoms of two dimers in one row (Ge–GeH₃ and Ge–H)"}, {"series": "decomposition of an adsorbed fragment, as the reaction changes (crystal: Ge; face: (001)-2×1; cover of the other sites: none; site: neighbouring atoms of two dimers in one row; other atom's group: H)", "what_changes": "the reaction", "here": "GeH₃* → GeH₂* + H*, at neighbouring atoms of two dimers in one row (Ge–GeH₃ and Ge–H)"}], "method": {"slab": "The slab has 7 atomic layers, and was built at the bulk's r²SCAN+rVV10 lattice constants. Its lowest two layers are held, as is the underside's ending of H. The top's reconstruction and cover were chosen, and weren't tested against others. For this record DFT relaxed all but the 64 held atoms of the slab's 149 (Ge₁₁₃H₃₆), in a periodic cell of 16.00 by 16.00 Å at 90° (2.56 nm²) that is 25 Å high.", "dft": "Plane-wave PAW DFT in our DFT code, with a cutoff of 510 eV (around which the plane waves fade out), the single k-point (0.25, 0.25), Gaussian smearing of 0.02 eV and a dipole correction. Structures were converged on r²SCAN+rVV10's own forces, to 0.03 eV/Å unless a doubt says otherwise, by our optimiser, in which a learned potential only chooses the next point. Each energy is then a single point with a search for lower electronic states, magnetic ones included. The values in HSE06-D3(BJ), rev-vdW-DF2 and RPBE are such single points on r²SCAN+rVV10's structures, and not those methods' own minima or saddles. RPBE has no dispersion term, so can put a state that dispersion binds, as it does a large adsorbed molecule, far too high.", "search": "Paths were searched with the potential PET-MAD (PET-MAD-S 1.6, learned from r²SCAN without spin), with D3(BJ) added. From 7 choices of reacting atoms it relaxed 95 poses with the bonds half made, tried to climb from 16 of them to saddles, and drove the bonds from 10 other starts, and found 9 paths, repeats included. The choices were of these sorts: the group's H moves to a surface Ge atom that is bonded to its site, and its Ge atom bonds to a surface Ge atom that is bonded to its site; the group's H moves to a surface Ge atom that is bonded to its site, and its Ge atom bonds to a surface Ge atom that is two bonds from its site; the group's H moves to a surface Ge atom that is two bonds from its site, and its Ge atom bonds to a surface Ge atom that is bonded to its site; the group's H moves to a surface Ge atom that is three or more bonds from its site, and its Ge atom bonds to a surface Ge atom that is bonded to its site; the group's H moves to a surface Ge atom that is three or more bonds from its site, and its Ge atom bonds to a surface Ge atom that is two bonds from its site. 3 of the lowest paths were then tried in DFT. The record gives one that runs downhill from the gas if there is one, and otherwise the lowest, preferring those without side reactions. Each saddle has a negative curvature in DFT, and was followed down on both sides. A lower path, or another reaction altogether, may exist.", "zero_point_terms": "They are harmonic, from the vibrations of 10 atoms at and around the reacting bonds, with all the others held. Each is for r²SCAN+rVV10's own states, and needn't suit a method whose value is between others.", "warnings": "The optimiser's points go through the program's interface for dynamics, which can warn of a trajectory's energy whenever the search jumps to an unrelated structure. A real change of electronic state at a given structure shows against its single point, and is then listed as a doubt."}, "known_errors": ["This sort of step missed our check against measurements. Against a barrier that we estimated from the measured lifetime of SiH₃ on Si(001) and an assumed prefactor, with zero-point terms added and the lowest of our mechanisms, r²SCAN+rVV10 was 0.34 eV too low (36% of its size). On the same structures the error was 0.34 eV (37%) in HSE06-D3(BJ), 0.53 eV (56%) in rev-vdW-DF2, 0.40 eV (43%) in RPBE.", "In 94 random steps of this kind, a second search with two to four times the tries found a path more than 0.1 eV lower, or one with no barrier, in 6, where barriers averaged 1.0 eV. Six slower ones hadn't ended, and neither search can find a mechanism that wasn't among its routes.", "On our structures, mostly of non-metals, VASP's single points repeated 133 of r²SCAN+rVV10's barriers to 0.008 eV on average (1% of their mean size), and 159 reaction energies to 0.012 eV (1%). A finer k-mesh moved such values by under 0.01 eV on average (under 1%), and by 0.17 eV at most.", "Energies are electronic ones, extrapolated to no smearing, with no zero-point, thermal or entropy terms and no spin–orbit coupling. They hold for this slab and coverage, and the slab's size wasn't varied for this case."], "doubts": ["Some of these results are doubtful; see the notes after them."], "reacting_bonds": {"site_and_mechanism": "the group's H moves to a surface Ge atom that is bonded to its site, and its Ge atom bonds to a surface Ge atom that is bonded to its site", "bonds_to_form": ["H148–Ge12", "Ge146–Ge12"], "bonds_to_break": ["Ge146–H148"], "bonds_free_to_break_or_stay": ["Ge11–Ge12"]}, "outcome": "One saddle was found on the path.", "values": [{"quantity": "barrier", "definition": "The energy of the saddle less that of the surface before the step.", "eV": {"r²SCAN+rVV10": 0.46, "HSE06-D3(BJ)": 0.5, "rev-vdW-DF2": 0.47, "RPBE": 0.6}, "agreement": "The slab's 3 methods with dispersion span 0.04 eV, or 9% of r²SCAN+rVV10's value.", "zero_point_term_to_add_eV": {"r²SCAN+rVV10": -0.05}}, {"quantity": "reverse barrier", "definition": "The energy of the saddle less that of the path's end.", "eV": {"r²SCAN+rVV10": 0.53, "HSE06-D3(BJ)": 0.54, "rev-vdW-DF2": 0.26, "RPBE": 0.24}, "agreement": "The slab's 3 methods with dispersion span 0.28 eV, or 53% of r²SCAN+rVV10's value.", "zero_point_term_to_add_eV": {"r²SCAN+rVV10": -0.03}}, {"quantity": "reaction energy", "definition": "The energy of the path's end less that of the surface before the step. It's negative where the step releases energy. The product is the minimum in which this path ends, relaxed again from a start with unpaired spins, and may not be the lowest.", "eV": {"r²SCAN+rVV10": -0.07, "HSE06-D3(BJ)": -0.04, "rev-vdW-DF2": 0.21, "RPBE": 0.36}, "agreement": "The slab's 3 methods with dispersion disagree on the sign, and span 0.28 eV. RPBE, without dispersion, has the opposite sign to r²SCAN+rVV10.", "zero_point_term_to_add_eV": {"r²SCAN+rVV10": -0.01}}, {"quantity": "reaction energy to the lowest product found", "definition": "The same equation's energy, to the lowest product of a separate search over sites and conformers, which a learned potential proposed and DFT relaxed. No path to that product was calculated. This case's series take this value. Its route or site, before it relaxed: the group's H moves to a surface Ge atom that is three or more bonds from its site, and its Ge atom bonds to a surface Ge atom that is two bonds from its site. In it Ge7 is bonded to Ge23, Ge146, Ge19 and Ge8; Ge16 is bonded to H148, Ge32, Ge28 and Ge15; Ge146 is bonded to H147, H149, Ge7 and Ge11; H148 is bonded to Ge16.", "eV": {"r²SCAN+rVV10": -0.38, "HSE06-D3(BJ)": -0.32, "rev-vdW-DF2": -0.22, "RPBE": -0.12}, "agreement": "The slab's 3 methods with dispersion agree on the sign, and span 0.16 eV, or 42% of r²SCAN+rVV10's value. RPBE, without dispersion, has the same sign as r²SCAN+rVV10."}], "rate_constants": {"about": "log₁₀ of rates in s⁻¹ over one saddle at one site, by harmonic transition-state theory. Each takes its method's energies, and r²SCAN+rVV10's quantum vibrations of the atoms that the zero-point terms cover, with those under 50 cm⁻¹ raised to that. The spread is that of the methods with dispersion. It isn't the whole error, since tunnelling, other paths, anharmonic motion and the other atoms' entropy are left out. None is given where a barrier is too low for the theory, or from a molecule that the method binds by under 3kT. They haven't been checked against measurements, and aren't rates of growth or etching.", "tables": [{"of": "From the surface before the step over the saddle.", "rates": [{"celsius": 300, "log10_per_second": {"r²SCAN+rVV10": 8.5, "HSE06-D3(BJ)": 8.1, "rev-vdW-DF2": 8.4, "RPBE": 7.3}, "spread_in_decades": 0.4}, {"celsius": 400, "log10_per_second": {"r²SCAN+rVV10": 9.0, "HSE06-D3(BJ)": 8.7, "rev-vdW-DF2": 8.9, "RPBE": 8.0}, "spread_in_decades": 0.3}, {"celsius": 500, "log10_per_second": {"r²SCAN+rVV10": 9.5, "HSE06-D3(BJ)": 9.2, "rev-vdW-DF2": 9.4, "RPBE": 8.6}, "spread_in_decades": 0.3}]}, {"of": "Backwards from the path's end over the saddle.", "rates": [{"celsius": 300, "log10_per_second": {"r²SCAN+rVV10": 8.5, "HSE06-D3(BJ)": 8.4, "rev-vdW-DF2": 10.9, "RPBE": 11.1}, "spread_in_decades": 2.5}, {"celsius": 400, "log10_per_second": {"r²SCAN+rVV10": 9.2, "HSE06-D3(BJ)": 9.1, "rev-vdW-DF2": 11.2, "RPBE": 11.4}, "spread_in_decades": 2.1}, {"celsius": 500, "log10_per_second": {"r²SCAN+rVV10": 9.7, "HSE06-D3(BJ)": 9.6, "rev-vdW-DF2": 11.5, "RPBE": 11.6}, "spread_in_decades": 1.9}]}]}, "notes": ["Where two minima follow each other on the path, the saddle between them wasn't located. They can differ in conformation or in bonding."], "states": {"about": "All of these are r²SCAN+rVV10's, unless a key names another method. An atom's number is its place in the cell, and a bonded neighbour is any atom within about 1.3 times the sum of the covalent radii, which at a saddle can be a mere contact. Energies count from the surface before the step, with any arriving gas far away. An imaginary wavenumber is from DFT's curvature along a direction that the optimiser's model gave, so its size is a lower limit. Stiff vibrations are the harmonic ones above 1300 cm⁻¹, of the atoms around the reacting bonds alone. Bader's charges are left out where their basins were doubtful, and on a slab with covalent bonds between like atoms, where their signs can mislead. Löwdin's are on another scale, and are too positive by the electrons that their orbitals miss, as their mean shows. Atoms' moments are Hirshfeld's. A slab's gap and edges are those of the whole thin slab at its k-points, surface states and underside included, so they aren't the material's own. Those points omit Γ, so they can overstate even the slab's gap, and serve only to compare states. The dipole is the whole cell's, and is positive where its positive end is on top.", "in_order": [{"state": "the surface before the step", "is": "a minimum", "energy_eV": 0.0, "lengths_Å": {"H148–Ge12": 4.4, "Ge146–Ge12": 4.11, "Ge146–H148": 1.52, "Ge11–Ge12": 2.5}, "stiff_vibrations_per_cm": [2118, 2134, 2144], "bonded_neighbours_Å": {"Ge11": "Ge146 2.42, Ge23 2.45, Ge27 2.46, Ge12 2.50", "Ge12": "Ge28 2.42, Ge24 2.43, Ge11 2.50", "Ge146": "H148 1.52, H149 1.53, H147 1.53, Ge11 2.42", "H148": "Ge146 1.52"}, "loewdin_charges_e": {"Ge11": 0.01, "Ge12": 0.18, "Ge146": 0.29, "H148": -0.02, "mean of all atoms": 0.03}, "gap_eV": {"r²SCAN+rVV10": 0.72, "HSE06-D3(BJ)": 1.06}, "band_edges_from_the_vacuum_eV": {"r²SCAN+rVV10": {"highest_filled": -5.09, "lowest_empty": -4.37}, "HSE06-D3(BJ)": {"highest_filled": -5.19, "lowest_empty": -4.13}}, "dipole_e_Å": -0.05}, {"state": "the path's start", "is": "a minimum", "energy_eV": 0.03, "lengths_Å": {"H148–Ge12": 4.02, "Ge146–Ge12": 4.1, "Ge146–H148": 1.52, "Ge11–Ge12": 2.5}}, {"state": "intermediate 1", "is": "a minimum", "energy_eV": 0.29, "lengths_Å": {"H148–Ge12": 2.02, "Ge146–Ge12": 2.96, "Ge146–H148": 1.64, "Ge11–Ge12": 2.5}}, {"state": "the saddle", "is": "a saddle", "energy_eV": 0.46, "lengths_Å": {"H148–Ge12": 1.57, "Ge146–Ge12": 2.75, "Ge146–H148": 2.48, "Ge11–Ge12": 2.8}, "angles_deg": {"Ge146–H148–Ge12": 82, "Ge11–Ge12–H148": 113, "H148–Ge146–Ge12": 35, "Ge11–Ge12–Ge146": 49}, "imaginary_wavenumber_per_cm": 91, "stiff_vibrations_per_cm": [1889, 2110, 2146], "bonded_neighbours_Å": {"Ge11": "Ge146 2.31, Ge23 2.45, Ge27 2.46, Ge12 2.80", "Ge12": "H148 1.57, Ge24 2.46, Ge28 2.47, Ge146 2.75, Ge11 2.80", "Ge146": "H149 1.52, H147 1.52, Ge11 2.31, Ge12 2.75", "H148": "Ge12 1.57"}, "loewdin_charges_e": {"Ge11": 0.08, "Ge12": 0.06, "Ge146": 0.34, "H148": -0.01, "mean of all atoms": 0.03}, "gap_eV": {"r²SCAN+rVV10": 0.73, "HSE06-D3(BJ)": 1.08}, "dipole_e_Å": 0.14}, {"state": "the path's end", "is": "a minimum", "energy_eV": -0.07, "lengths_Å": {"H148–Ge12": 1.55, "Ge146–Ge12": 2.43, "Ge146–H148": 3.3, "Ge11–Ge12": 3.94}, "stiff_vibrations_per_cm": [1998, 2076, 2096], "bonded_neighbours_Å": {"Ge11": "Ge146 2.42, Ge23 2.44, Ge27 2.45", "Ge12": "H148 1.55, Ge146 2.43, Ge28 2.44, Ge24 2.44", "Ge146": "H147 1.53, H149 1.53, Ge11 2.42, Ge12 2.43", "H148": "Ge12 1.55"}, "loewdin_charges_e": {"Ge11": 0.01, "Ge12": 0.09, "Ge146": 0.18, "H148": -0.03, "mean of all atoms": 0.03}, "moments_muB": {"cell": 0.0, "Ge16": -0.53, "Ge11": 0.51}, "gap_eV": {"r²SCAN+rVV10": 0.65, "HSE06-D3(BJ)": 1.0}, "dipole_e_Å": -0.07}]}, "structures": {"about": "Positions in Å of the reacting groups and the atoms that hold them, with the vacuum along +z. The slab is periodic in its plane, so two bonded atoms may be printed a cell apart. The minima and saddles are r²SCAN+rVV10's.", "the path's start": "Ge11 8.72 8.01 15.29; Ge12 11.19 8.02 14.87; Ge23 8.06 6.00 14.05; Ge24 11.91 5.84 14.09; Ge27 8.09 10.07 14.09; Ge28 11.91 10.21 14.12; Ge146 8.18 7.90 17.65; H147 7.39 6.62 17.91; H148 9.45 7.89 18.49; H149 7.33 9.11 18.04", "the saddle": "Ge11 8.63 8.01 15.13; Ge12 11.42 8.01 15.16; Ge23 8.11 5.90 14.01; Ge24 11.87 5.83 14.09; Ge27 8.14 10.15 14.03; Ge28 11.86 10.20 14.11; Ge146 9.61 7.99 17.22; H147 9.96 6.71 17.98; H148 12.01 7.99 16.61; H149 9.97 9.26 17.98", "the path's end": "Ge11 8.05 8.01 15.50; Ge12 11.99 7.97 15.43; Ge23 8.04 6.03 14.09; Ge24 11.94 5.91 14.13; Ge27 8.04 10.01 14.08; Ge28 11.95 10.00 14.07; Ge146 10.03 8.02 16.89; H147 10.04 6.80 17.82; H148 13.28 8.00 16.28; H149 10.05 9.29 17.76"}, "notes_on_the_results": {"doubts": ["A further relaxation, which began with an unpaired electron on each lone dangling bond, lowered the path's end by 0.03 eV in r²SCAN+rVV10, and the values use that form. The way to it wasn't calculated, and any other state with two such bonds may be too high by about as much."]}, "run_times": ["relaxations with the learned potential PET-MAD and D3(BJ) (149 atoms): 56 s on 8 vCPUs (Intel Xeon).", "r²SCAN+rVV10 relaxation in our DFT code, with the learned potential PET-MAD choosing the steps, 15 runs (149 to 151 atoms): 108 to 1,958 s each on 16 vCPUs (AMD EPYC, Intel Xeon).", "r²SCAN+rVV10 single point in our DFT code, with a search for lower electronic states, 14 runs (149 atoms): 195 to 2,134 s each on 16 vCPUs (AMD EPYC, AMD EPYC 9755, Intel Xeon, Intel Xeon 6975P-C).", "search for the step's paths with the learned potential PET-MAD and D3(BJ) (149 atoms): 3,358 s on 16 vCPUs (AMD EPYC).", "r²SCAN+rVV10 search for saddles and their ends in our DFT code, with the learned potential PET-MAD choosing the steps (149 atoms): 2,569 s on 16 vCPUs (Intel Xeon).", "rev-vdW-DF2 single point in our DFT code, with a search for lower electronic states, 2 runs (149 atoms): 177 to 515 s each on 16 vCPUs (AMD EPYC, Intel Xeon).", "RPBE single point in our DFT code, with a search for lower electronic states, 2 runs (149 atoms): 174 to 299 s each on 16 vCPUs (Intel Xeon).", "a run of our DFT code that needed more memory, 2 runs (149 atoms): 482 to 1,396 s each on 16 vCPUs (AMD EPYC, Intel Xeon).", "HSE06-D3(BJ) single point in our DFT code, with a search for lower electronic states, 2 runs (149 atoms): 1,134 to 1,585 s each on 32 vCPUs (AMD EPYC, AMD EPYC 9755).", "rev-vdW-DF2 single points on 2 structures in our DFT code, with a search for lower electronic states (149 atoms): 1,012 s on 16 vCPUs (Intel Xeon).", "RPBE single points on 2 structures in our DFT code, with a search for lower electronic states (149 atoms): 642 s on 16 vCPUs (AMD EPYC).", "HSE06-D3(BJ) single points on 2 structures in our DFT code, with a search for lower electronic states (149 atoms): 2,585 s on 32 vCPUs (Intel Xeon).", "r²SCAN+rVV10 force constants by finite differences in our DFT code, 3 runs (149 atoms): 1,247 to 5,430 s each on 16 vCPUs (AMD EPYC, Intel Xeon).", "search for the lowest product with the learned potential PET-MAD and D3(BJ) (149 atoms): 541 s on 16 vCPUs (AMD EPYC)."]}